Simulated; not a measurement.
{"formula": "Sr5AgAu", "space_group": "P2_1/m", "property": "electric field gradients and quadrupole couplings", "method": {"name": "r²SCAN", "program": "dft", "known_error": "In our tests on 74 crystals, 83 quadrupole couplings of various elements lay typically 10% from the measured ones, and within 25% four times in five, though small ones can be far off."}, "notes": ["The gradients are for atoms at rest. Vzz is the tensor's principal value of largest size. A coupling is the size of eQVzz/h, for the isotope's tabulated quadrupole moment Q (Stone, IAEA, INDC(NDS)-0833, 2021). A site's number counts its element's sites in the structure's order. The gradients are calculated with harder PAW data than usual, which can change the gradients at elements other than Au by about a tenth.", "Spin–orbit coupling is left out, which can move the gradients at and beside Au. In our tests it moved some heavy elements' by next to nothing, and Bi's in Bi₂Se₃ by over half."], "caution": "Some of these results are doubtful; see the notes after them.", "structure": {"cell": {"a": 8.802, "b": 4.569, "c": 14.512, "beta": 92.98}, "sites": [["Sr", "2e", 0.0612, 0.25, 0.1713], ["Sr", "2e", 0.34, 0.25, 0.7776], ["Sr", "2e", 0.3638, 0.25, 0.3755], ["Sr", "2e", 0.6787, 0.25, 0.9844], ["Sr", "2e", 0.8575, 0.25, 0.4279], ["Ag", "2e", 0.9303, 0.25, 0.661], ["Au", "2e", 0.4339, 0.25, 0.1519]], "relaxed_in": "r²SCAN", "starting_structure": "a calculated one from the Alexandria database"}, "values": {"sites": {"Sr1": {"Vzz_1e21_V_per_m2": -1.54, "asymmetry": 0.41, "isotope": "87Sr", "quadrupole_coupling_size_MHz": 11.3, "highest_NQR_line_MHz": 1.86}, "Sr2": {"Vzz_1e21_V_per_m2": 4.55, "asymmetry": 0.32, "isotope": "87Sr", "quadrupole_coupling_size_MHz": 33.5, "highest_NQR_line_MHz": 5.54}, "Sr3": {"Vzz_1e21_V_per_m2": -2.18, "asymmetry": 0.37, "isotope": "87Sr", "quadrupole_coupling_size_MHz": 16.1, "highest_NQR_line_MHz": 2.65}, "Sr4": {"Vzz_1e21_V_per_m2": 3.13, "asymmetry": 0.61, "isotope": "87Sr", "quadrupole_coupling_size_MHz": 23.1, "highest_NQR_line_MHz": 3.72}, "Sr5": {"Vzz_1e21_V_per_m2": 2.59, "asymmetry": 0.56, "isotope": "87Sr", "quadrupole_coupling_size_MHz": 19.1, "highest_NQR_line_MHz": 3.11}, "Ag": {"Vzz_1e21_V_per_m2": -4.52, "asymmetry": 0.16}}}, "ground_state": {"method": "r²SCAN", "program": "dft", "energy_above_hull_meV_per_atom": 39, "magnetic_order": "none"}, "notes_on_the_results": {"notes": ["By Löwdin's projections, Au's d orbitals hold 9.68 electrons, and dxy + dx²−y² − (dxz + dyz)/2 − dz² is 0.00, with z along the axis of Vzz. These counts move charge from anions to cations, so they compare only between sites with like neighbours, and to about 0.03 electron. A positive imbalance makes Vzz more positive, but uneven p orbitals, which aren't counted, often outweigh it.", "At Sr1, Sr2, Sr3, Sr4, Sr5 and Ag, a coarser mesh of k-points may change the gradient by up to a quarter, or by 0.04 × 10²¹ V/m² where it is small.", "Where the asymmetry is near 1, Vzz's sign and axis say little."]}, "run_times": {"this_property": ["r²SCAN single point with electric field gradients, 2 runs (14 atoms, 800 eV cutoff): 57 s (162 k-points) and 1.9 min (336 k-points) on 16 vCPUs.", "r²SCAN single point (14 atoms, 162 k-points): 25 s on 16 vCPUs (AMD EPYC).", "Together these used 52 vCPU-minutes."]}}